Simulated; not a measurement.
{"what": "Modifying a surface, as before an etch: added O, on Si₀.₅Ge₀.₅(100)-(2×1), with one Cl on each dimer atom", "coverage": "1 O atom in the cell, which is 0.8 per nm², or 1/8 for each (1×1) cell of the unreconstructed face", "series": "The coverage changes, through 1, 2, 4, 8, 16 and 24 in the cell.", "method": "Plane-wave PAW DFT in our DFT code, with a smooth cutoff centred on 570 eV, a Γ-centred 3×3 mesh, a dipole correction, and Gaussian smearing of 0.02 eV, extrapolated to zero. Slabs and gases were relaxed in r²SCAN+rVV10. RPBE, rev-vdW-DF2 and HSE06 are single points on the r²SCAN+rVV10 structures and lattice, and of those only rev-vdW-DF2 has dispersion. The cell keeps the untreated lattice, so a modified layer can be strained. Energies have no zero-point, thermal or spin–orbit terms, and none is a barrier. Each slab's energy had a search for lower electronic states, spin-polarised ones included (a lighter one in HSE06). Each gas is the lowest of a few shapes, in each functional's own lowest spin, which needn't be the measured ground state.", "starting_surface": "Cl₈Ge₂₈H₁₆Si₂₈, over 122.5 Å². The slab was cut from the bulk crystal, with 7 atomic layers and an H-capped back. The lowest 2 layers and their H are held. The alloy is one random arrangement, with each layer half Ge and every dimer Si–Ge, whereas Ge gathers at a real face.", "search": "Basin hopping with short anneals, on the learned potentials PET-MAD-XS and PET-MAD-S (1.6), which have no spin, tried 3,684 structures, with the added atoms on the surface, in its bonds and beneath it. The surface's own atoms could move, but none was added or lost. A structure didn't count if a molecule had come off, if two like added atoms had bonded, if one lay among the held atoms, or if it stood over 6 Å above the starting top. In a rebuilt layer Si and Ge could change places, so its mean, and its step from a plain overlayer, can include that gain. DFT calculated 8 of them and relaxed 4, with PET-MAD-S choosing the optimiser's steps. The lowest in this cell needn't be the real surface's form, nor one that it can reach.", "known_errors": "This kind's check against measurements passed for structures, and missed for energies and levels. In r²SCAN+rVV10, 25 bond lengths of adatoms on metals, Si and Ge were off by a mean 1.3% (0.03 Å), and the commonest site was right in all 30 layers, though for I on Ni(100) the lowest structure was a rebuilt one, and not the measured overlayer. It overbound H, O, Cl and I on metals by a mean 12% of the bond to the free atom (0.41 eV in 14 cases, against a mark of 8%), and by 28% in the four with a halogen. On those 14, rev-vdW-DF2 erred by 12% and RPBE by 5%. They take the lowest calculated coverage, which can be below the measured one. In r²SCAN+rVV10, eight changes of a work function, ionisation energy or electron affinity were off by a mean 38% (0.51 eV, against a mark of 25%), and 11 of 12 measured signs were right. The largest error was 87% (2.6 eV), for O on diamond, where the search found a rebuilt layer that the real surface needn't have. No binding energy was checked on a semiconductor. Against nine measured enthalpies of reactions among main-group gases, the bare electronic energies were off by a mean 2% (0.16 eV) in r²SCAN+rVV10, 8% in RPBE, 5% in rev-vdW-DF2 and 2% in HSE06. Against four of tungsten's fluorides, which also lack spin–orbit coupling, r²SCAN+rVV10 overbound by a mean 7% (0.9 eV). Removal energies haven't been checked against measurements, and aren't etch rates. They can jump by several eV between coverages, with how well the hole heals. Of about 1,600 whose remaining atoms another calculation also reached, a fifth were over 10% lower with the rest in its lowest known form. RPBE's removal energies can be far below the others'. In one test each on Si, TiN and HfO₂, relaxing the slabs in RPBE at its own volume raised them by 1, 5 and 19% (up to 0.65 eV), which closed under a fifth of that difference. A second search, twice as hard and from another seed, ended over 0.05 eV a cell above or below the first in 3 of 78 plain overlayers, and in 33 of 76 rebuilt layers. Those 33 differed by a median 3% of the mean reaction energy (0.04 eV), and four by over 10%. On the same structures and one k-point, VASP differed from our DFT code by a mean 0.7% in both 173 reaction energies (0.01 eV) and 100 removal energies (0.03 eV). Lower structures can still have been missed. A rebuilt layer's shift of levels depends on the structure that its search ended in, which all the methods share. In 76 such layers a second search moved it by a mean 22% (0.24 eV) in r²SCAN+rVV10, and by up to 2 eV, with a change of sign. It moved 78 plain overlayers' shifts by a mean 4%, and seven of those by 0.05 to 0.5 eV.", "lowest_structure_in_r²SCAN+rVV10": "Back bonds broken in the cell: 1. Added atoms that lie beneath a neighbour: 0.", "reaction_energies_eV (negative is downhill)": [{"reaction": "1/2 O₂(g) → O(surface)", "mean_from_the_starting_surface": {"r²SCAN+rVV10": -3.71, "RPBE": -3.0, "rev-vdW-DF2": -3.51, "HSE06": -3.48}, "methods_on_its_sign": "they agree"}, {"reaction": "O(g) → O(surface)", "mean_from_the_starting_surface": {"r²SCAN+rVV10": -6.54, "RPBE": -5.89, "rev-vdW-DF2": -6.59, "HSE06": -6.19}, "methods_on_its_sign": "they agree"}, {"reaction": "H₂O(g) → O(surface) + H₂(g)", "mean_from_the_starting_surface": {"r²SCAN+rVV10": -1.23, "RPBE": -0.63, "rev-vdW-DF2": -1.08, "HSE06": -0.86}, "methods_on_its_sign": "they agree"}], "taking_off_an_atom": {"about": "The energy to take one atom of the surface into the gas, alone or with ligands from within 5 Å. PET-MAD-S ranked up to 12 unlike atoms that have enough within that reach, mostly with only their own and the nearest others, and DFT relaxed what the easiest of those left behind. That had no further search, so each value is an upper bound on its reaction's energy in this cell. A lone atom was taken from a modified site. Bonds and moves are net changes, since a like atom can drop into the hole. Only these products were tried.", "from_this_surface": [{"leaves_as": "SiCl(g)", "its_unpaired_electrons_in_r²SCAN+rVV10": 1, "energy_eV": {"r²SCAN+rVV10": 5.43, "RPBE": 4.15, "rev-vdW-DF2": 4.82, "HSE06": 5.16}, "methods_on_the_sign": "they agree", "bonds_cut": {"Si–Si": 2, "Ge–Si": 1}, "its_ligands": "It had 1 of its 1 ligand already.", "atoms_tried": 5, "largest_move_of_the_rest_Å": 1.3}, {"leaves_as": "SiO(g)", "its_unpaired_electrons_in_r²SCAN+rVV10": 0, "energy_eV": {"r²SCAN+rVV10": 4.91, "RPBE": 3.59, "rev-vdW-DF2": 4.06, "HSE06": 4.77}, "methods_on_the_sign": "they agree", "bonds_cut": {"Ge–Si": 2, "Si–Cl": 1, "Si–O": 1}, "net_bonds_gained_by_the_rest": {"Ge–Cl": 1}, "its_ligands": "It had 1 of its 1 ligand already.", "atoms_tried": 3, "largest_move_of_the_rest_Å": 2.0, "with_the_rest_in_its_lowest_known_form": {"about": "Another calculation reached a lower structure of the remaining atoms, from another starting surface on the same held atoms. Getting there from this one may take several hops, which weren't calculated.", "energy_eV": {"r²SCAN+rVV10": 4.66, "RPBE": 3.46, "rev-vdW-DF2": 3.63, "HSE06": 4.57}}}, {"leaves_as": "GeO(g)", "its_unpaired_electrons_in_r²SCAN+rVV10": 0, "energy_eV": {"r²SCAN+rVV10": 5.56, "RPBE": 4.11, "rev-vdW-DF2": 4.6, "HSE06": 5.38}, "methods_on_the_sign": "they agree", "bonds_cut": {"Ge–Si": 2, "Ge–Ge": 1, "Ge–Cl": 1, "Si–O": 2}, "net_bonds_gained_by_the_rest": {"Si–Si": 1, "Si–Cl": 1, "Ge–Cl": 1}, "its_ligands": "It had none of its 1 ligand, and took 1 from other atoms.", "atoms_tried": 3, "largest_move_of_the_rest_Å": 2.13, "with_the_rest_in_its_lowest_known_form": {"about": "Another calculation reached a lower structure of the remaining atoms, from another starting surface on the same held atoms. Getting there from this one may take several hops, which weren't calculated.", "energy_eV": {"r²SCAN+rVV10": 5.26, "RPBE": 3.85, "rev-vdW-DF2": 4.15, "HSE06": 5.17}}}], "from_the_starting_surface": [{"leaves_as": "SiCl(g)", "its_unpaired_electrons_in_r²SCAN+rVV10": 1, "energy_eV": {"r²SCAN+rVV10": 5.52, "RPBE": 4.19, "rev-vdW-DF2": 4.82, "HSE06": 5.25}, "methods_on_the_sign": "they agree", "bonds_cut": {"Ge–Si": 3}, "its_ligands": "It had 1 of its 1 ligand already.", "atoms_tried": 5, "largest_move_of_the_rest_Å": 1.07, "with_the_rest_in_its_lowest_known_form": {"about": "Another calculation reached a lower structure of the remaining atoms, from another starting surface on the same held atoms. Getting there from this one may take several hops, which weren't calculated.", "energy_eV": {"r²SCAN+rVV10": 4.73, "RPBE": 3.87, "rev-vdW-DF2": 4.17, "HSE06": 4.58}}}, {"leaves_as": "GeCl(g)", "its_unpaired_electrons_in_r²SCAN+rVV10": 1, "energy_eV": {"r²SCAN+rVV10": 5.09, "RPBE": 3.73, "rev-vdW-DF2": 4.45, "HSE06": 4.82}, "methods_on_the_sign": "they agree", "bonds_cut": {"Ge–Ge": 2, "Ge–Si": 1}, "its_ligands": "It had 1 of its 1 ligand already.", "atoms_tried": 6, "largest_move_of_the_rest_Å": 0.96, "with_the_rest_in_its_lowest_known_form": {"about": "Another calculation reached a lower structure of the remaining atoms, from another starting surface on the same held atoms. Getting there from this one may take several hops, which weren't calculated.", "energy_eV": {"r²SCAN+rVV10": 4.63, "RPBE": 3.32, "rev-vdW-DF2": 3.97, "HSE06": 4.39}}}]}, "the_modified_layer": {"about": "All in r²SCAN+rVV10, as means over each group. For the surface's own atoms, two numbers are the values before and after the modification. Bonds are judged by distance. A back bond joins two of the starting surface's atoms, other than H and terminal groups, and counts as broken once it's 25% longer or another atom has gone into it. ICOHP (more negative for a stronger covalent bond, and not a bond energy) and the bond order ICOBI come from our DFT code's own, still provisional projection, and compare only between bonds of the same elements. Bader's charges are left out where their basins are in doubt. Löwdin's depend on the projection, and show only trends.", "added_atoms": [{"atoms": "1 O, bonded to 2 Si", "height_over_those_Å": 0.37, "Bader_charge_e": -1.69, "Löwdin_charge_e": -0.77, "O–Si": {"length_Å": 1.637, "ICOHP_eV": -8.13, "ICOBI": 0.76}}], "lowest_and_highest_added_atom_over_the_starting_top_Å": [-2.15, -2.15], "mean_distance_to_the_nearest_like_added_atom_Å": {"O": 11.07}, "the_surface's_atoms": [{"atoms": "2 Si, bonded to 1 O of the added atoms", "rise_Å": 0.16, "Bader_charge_e": [0.52, 1.42], "change_of_Löwdin_charge_e": 0.55, "back_bonds_an_atom": {"before": 3.5, "kept": 2.5, "broken": 1.0}, "kept_back_bonds": {"to": "Ge, Si", "length_Å": [2.404, 2.391], "ICOHP_eV": [-5.25, -5.4], "ICOBI": [0.876, 0.847]}}], "broken_back_bonds_in_the_cell": 1}, "levels_eV": {"about": "The edges are the highest filled and lowest empty levels on the mesh, from the vacuum over the top face. The whole slab's are often states of its untreated back, so the upper half's take only levels with a third or more of their weight above about the starting slab's middle, and can jump by 1 eV or more as a level crosses that share. They are a thin slab's, which may be surface states, and aren't the bulk's ionisation energy or electron affinity.", "edges": {"r²SCAN+rVV10": {"before": {"whole_slab": [-6.29, -5.0], "upper_half": [-6.29, -5.0]}, "after": {"whole_slab": [-6.33, -4.88], "upper_half": [-6.33, -4.88]}}, "HSE06": {"before": {"whole_slab": [-6.58, -4.89], "upper_half": [-6.58, -4.89]}, "after": {"whole_slab": [-6.63, -4.77], "upper_half": [-6.63, -4.77]}}}, "rise_of_the_vacuum_level_over_the_held_atoms'_potential": {"r²SCAN+rVV10": 0.0, "RPBE": 0.0, "rev-vdW-DF2": 0.0, "HSE06": 0.01}}, "other_structures": {"others_that_r²SCAN+rVV10_relaxed_to_within_0.01_to_0.2_eV_a_cell": 2, "some_with_other_sites_or_bonds (which needn't be the next lowest)": [{"r²SCAN+rVV10_energy_above_this_one_eV_a_cell": 0.2, "added_atoms": "1 O bonded to 1 Ge and 1 Si. Broken bonds of the surface's own: 1."}]}, "structure": {"about": "Relaxed in r²SCAN+rVV10, in Cartesian Å, and without its 48 deepest atoms.", "cell": [[11.067, 0.0, 0.0], [0.0, 11.067, 0.0], [0.0, 0.0, 31.0]], "added": ["O 6.20 6.29 11.02"], "others": ["Cl 5.37 4.76 13.44", "Cl 8.49 2.60 13.14", "Cl 2.57 2.57 13.12", "Cl 2.82 8.33 13.10", "Cl 11.00 5.57 13.09", "Cl 8.21 8.32 13.07", "Cl 5.49 10.98 13.05", "Cl 0.01 11.03 13.01", "Si 5.87 4.76 11.48", "Ge 7.79 3.23 11.19", "Si 10.55 6.06 11.16", "Si 5.01 0.41 11.13", "Ge 3.22 2.10 11.11", "Si 0.52 10.59 11.08", "Ge 2.27 8.85 11.07", "Ge 8.90 7.87 11.07", "Ge 4.18 4.01 9.99", "Ge 6.84 1.38 9.93", "Ge 1.30 6.94 9.91", "Ge 9.62 4.24 9.89", "Si 9.83 9.67 9.87", "Si 7.05 7.03 9.82", "Si 4.11 9.76 9.82", "Si 1.41 1.27 9.81", "Ge 2.76 5.47 8.62", "Ge 8.35 11.06 8.60", "Si 0.02 2.78 8.58", "Si 5.56 8.36 8.58", "Si 8.24 5.54 8.40", "Ge 5.53 2.76 8.40", "Si 2.76 11.05 8.36", "Ge 0.00 8.31 8.35"]}, "run_times": ["r²SCAN+rVV10 relaxation of the starting surface in our DFT code, with other functionals' single points (80 atoms): 622 s on 16 vCPUs (AMD EPYC).", "r²SCAN+rVV10 relaxations of a gas in our DFT code, with other functionals' single points, 8 runs (1 to 3 atoms): 29 to 800 s each on 8 vCPUs (AMD EPYC).", "relaxations with the treatment undone, on the learned potential PET-MAD-S (1.6): 63 s on 16 vCPUs (AMD EPYC 9755).", "r²SCAN+rVV10 relaxations of the surfaces that products leave behind, in our DFT code, with other functionals' single points, 3 runs (78 to 79 atoms): 5,414 to 17,823 s each on 16 vCPUs (AMD EPYC, AMD EPYC 9755, Intel Xeon).", "HSE06 single points in our DFT code, from r²SCAN+rVV10's states, 2 runs (78 to 81 atoms): 5,052 to 6,832 s each on 32 vCPUs (AMD EPYC 9755).", "a look for atoms to remove, on the learned potential PET-MAD-S (1.6): 67 s on 16 vCPUs (Intel Xeon).", "basin hopping on the learned potentials PET-MAD-XS and PET-MAD-S (1.6), 2 runs (81 atoms): 826 to 859 s each on 16 vCPUs (Intel Xeon).", "r²SCAN+rVV10 relaxations of a coverage's candidates in our DFT code, with other functionals' single points (81 atoms): 2,995 s on 16 vCPUs (Intel Xeon).", "HSE06 single points in our DFT code, from r²SCAN+rVV10's states (79 atoms): 51 s on one H100."]}